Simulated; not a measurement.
{"formula": "Rb2GeB4O9", "space_group": "P2_1", "property": "Bader charges", "method": {"name": "r²SCAN, with Bader's analysis of the density", "program": "our DFT code", "known_error": "In our tests on over 100 crystals, our DFT code's and VASP's mean charges of an element differed by 0.01 e in the median, and by about 0.3 e at most, in perchlorates, where our DFT code's match a calculation with all the electrons."}, "notes": ["Sites are numbered by element in the order of the structure's list, and are given only where an element's atoms differ by 0.05 e or more.", "A Bader charge is not an oxidation state: in a salt it's usually smaller, and in an alloy it also counts how the atoms share the space.", "Our own script averages the atoms' charges, and gives any maximum of the density on a bond between two like atoms of a non-metal or metalloid to those atoms.", "The remaining notes are on the crystal's structure and ground state.", "The gap in r²SCAN is typically 20 to 30% too narrow, by our tests."], "structure": {"cell": {"a": 6.623, "b": 9.941, "c": 13.247, "beta": 90.39}, "sites": [["Rb", "2a", 0.2069, 0, 0.1266], ["Rb", "2a", 0.2456, 0.7248, 0.3843], ["Rb", "2a", 0.2719, 0.7218, 0.8643], ["Rb", "2a", 0.2787, 0.9426, 0.6182], ["Ge", "2a", 0.2424, 0.2161, 0.3699], ["Ge", "2a", 0.2553, 0.2257, 0.8837], ["B", "2a", 0.0062, 0.5281, 0.1754], ["B", "2a", 0.0985, 0.5527, 0.6613], ["B", "2a", 0.1578, 0.39, 0.0442], ["B", "2a", 0.1634, 0.4115, 0.5157], ["B", "2a", 0.3063, 0.3907, 0.2074], ["B", "2a", 0.3637, 0.4173, 0.7447], ["B", "2a", 0.4303, 0.5495, 0.5934], ["B", "2a", 0.4559, 0.5297, 0.0754], ["O", "2a", 0.0155, 0.9754, 0.9195], ["O", "2a", 0.0224, 0.4637, 0.5792], ["O", "2a", 0.0643, 0.1314, 0.2967], ["O", "2a", 0.0826, 0.3095, 0.9591], ["O", "2a", 0.0916, 0.3115, 0.4531], ["O", "2a", 0.1169, 0.1332, 0.7932], ["O", "2a", 0.1419, 0.4825, 0.2448], ["O", "2a", 0.1696, 0.4614, 0.7464], ["O", "2a", 0.2336, 0.3087, 0.1253], ["O", "2a", 0.2657, 0.6331, 0.6264], ["O", "2a", 0.3159, 0.4854, 0.0073], ["O", "2a", 0.3589, 0.4542, 0.5122], ["O", "2a", 0.3909, 0.3123, 0.2894], ["O", "2a", 0.4028, 0.1248, 0.4495], ["O", "2a", 0.4158, 0.1287, 0.9609], ["O", "2a", 0.4294, 0.3208, 0.8133], ["O", "2a", 0.4744, 0.4813, 0.1711], ["O", "2a", 0.494, 0.9637, 0.3203]], "relaxed_in": "r²SCAN", "starting_structure": "a measured one from the Crystallography Open Database"}, "values": {"mean_charges_e": {"Rb": 0.9, "Ge": 2.52, "B": 2.42, "O": -1.56}, "charges_of_unlike_sites_e": {"O1": -1.63, "O2": -1.64, "O3": -1.45, "O4": -1.42, "O5": -1.49, "O6": -1.47, "O7": -1.63, "O8": -1.63, "O9": -1.65, "O10": -1.64, "O11": -1.63, "O12": -1.63, "O13": -1.45, "O14": -1.44, "O15": -1.47, "O16": -1.47, "O17": -1.63, "O18": -1.63}, "mean_basin_volumes_Å3": {"Rb": 27.6, "Ge": 7.5, "B": 1.4, "O": 16.0}}, "ground_state": {"method": "r²SCAN", "program": "our DFT code", "energy_above_hull_meV_per_atom": 0, "magnetic_order": "none"}, "notes_on_the_results": {"notes": ["The basins leave out 3% of the cell, where the density is under 0.001 electrons per bohr³."]}, "run_times": {"this_property": ["Our DFT code, r²SCAN single point with Bader charges (64 atoms, 48 k-points): 95 s on 16 vCPUs (AMD EPYC)."]}}